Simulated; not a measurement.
{"formula": "SnGe", "space_group": "P6_3mc", "property": "Mössbauer parameters", "of": {"nucleus": "119Sn"}, "method": {"name": "r²SCAN", "program": "dft", "known_error": "In our tests its isomer shifts missed 27 measured ones by 0.12 mm/s on average, and its splittings were typically a quarter off, and too large for tin(II)."}, "notes": ["The parameters are for atoms at rest. Velocities are for the γ ray of 23.87 keV. The splitting has the sign of eQVzz, for the excited level's tabulated quadrupole moment Q of −132 mb (Stone, IAEA, INDC(NDS)-0833, 2021).", "The isomer shift is against CaSnO₃ or SnO₂, from the density at the nucleus by a straight line that is fitted to the measured shifts of 27 sites. How well it ranks similar crystals hasn't been tested.", "Spin–orbit coupling is left out, which can move the gradients at and beside Sn. In our tests it moved some heavy elements' by next to nothing, and Bi's in Bi₂Se₃ by over half.", "The remaining notes are on the crystal's structure and ground state.", "r²SCAN puts grey tin, the reference for Sn, about 0.1 eV per atom too far below white tin, the metal (against the real difference in Mehl et al., arXiv:2010.07168). So a metal's formation energy can be about 0.1 eV too high for each Sn atom, as our fit to measured intermetallics also finds, with a wide scatter. That changes its energy above the hull only where elemental Sn is a competing phase."], "caution": "The crystal's structure or ground state is in some doubt; see the notes after the results.", "structure": {"cell": {"a": 4.318, "c": 7.121}, "sites": [["Sn", "2b", "1/3", "2/3", 0], ["Ge", "2b", "1/3", "2/3", 0.3742]], "relaxed_in": "r²SCAN", "starting_structure": "a calculated one from the Alexandria database"}, "values": {"sites": {"Sn": {"isomer_shift_mm_per_s": 1.87, "quadrupole_splitting_mm_per_s": -0.08, "Vzz_1e21_V_per_m2": 1.03, "asymmetry": 0, "Vzz_axis": "along c (towards a neighbouring Ge)"}}}, "ground_state": {"method": "r²SCAN", "program": "dft", "energy_above_hull_meV_per_atom": 46, "magnetic_order": "none"}, "notes_on_the_results": {"notes": ["By Löwdin's projections, Sn's valence shell holds 1.30 s and 2.42 p electrons, of which the p orbital along the axis of Vzz holds 0.80 electrons, and the two across it 0.81 each on average. These counts move charge from anions to cations, so they compare only between sites with like neighbours, and to about 0.03 electron. In our tests an imbalance of under 0.2 electron followed the gradient poorly. In a few test crystals an s electron was worth about +3.6 mm/s of shift, and a p electron −0.4.", "The remaining notes are on the crystal's structure and ground state.", "Another structure of this formula, one built by analogy with a form of GeSi, in space group F-43m, lies 16 meV per atom below the crystal.", "The ground state's bands, in r²SCAN, touch or overlap only slightly, and that functional can close a real gap."]}, "run_times": {"this_property": ["r²SCAN single point with electric field gradients (4 atoms, 10,816 k-points): 17 s on 16 vCPUs (AMD EPYC).", "r²SCAN single point with electric field gradients (4 atoms, 4,332 k-points): 32 s on 4 vCPUs (AMD EPYC).", "r²SCAN single point (4 atoms, 2,560 k-points): 27 s on 4 vCPUs (AMD EPYC).", "Together these used 8.5 vCPU-minutes."]}}